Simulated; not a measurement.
{"formula": "K3NaFeCl6", "space_group": "C2/c", "property": "band gap", "method": {"name": "HSE06, without phonons or spin–orbit coupling", "program": "dft", "known_error": "In our tests on 44 magnetic insulators of 3d metals, HSE06 missed the measured gap, mostly an edge of absorption, by 0.7 eV on average, and was usually too wide."}, "notes": ["Excitations within a partly filled d shell can absorb light far below this gap.", "Coordinates of k are in the reciprocal axes of the conventional cell.", "The remaining notes are on the crystal's structure and ground state.", "The crystal's structure is within 0.1 Å of space group R-3c.", "r²SCAN+U+rVV10 can choose the wrong magnetic order, or give one to a crystal that really has none.", "With a U, an order of the d orbitals can distort a crystal far more than it really does."], "caution": "The crystal's structure or ground state is in some doubt; see the notes after the results.", "structure": {"cell": {"a": 11.337, "b": 11.904, "c": 8.281, "beta": 93.09}, "sites": [["K", "4e", 0, 0.1283, 0.25], ["K", "8f", 0.1914, 0.4383, 0.3727], ["Na", "4e", 0, 0.7489, 0.25], ["Fe", "4c", 0.25, 0.25, 0], ["Cl", "8f", 0.0661, 0.3555, 0.0464], ["Cl", "8f", 0.1263, 0.083, 0.9188], ["Cl", "8f", 0.2314, 0.314, 0.7084]], "relaxed_in": "r²SCAN+U+rVV10 (U = 2.5 eV on Fe)", "starting_structure": "a measured one from the Crystallography Open Database"}, "values": {"band_gap_eV": 3.92, "gap_type": "direct", "valence_top_at": "zone-boundary point k = (0.5, 0.5, 0)", "conduction_bottom_at": "zone-boundary point k = (0.5, 0.5, 0)", "least_direct_gap_eV": 3.92, "sizes_of_the_largest_moments_within_atomic_spheres_μB": {"Fe": 3.62}}, "ground_state": {"method": "r²SCAN+U+rVV10", "program": "dft", "energy_above_hull_meV_per_atom": 0, "band_gap_eV": 3.26, "magnetic_order": "antiferromagnetic", "kind_of_order_is_decided_in_this_method": false}, "notes_on_the_results": {"notes": ["The valence bands are as high at the zone-boundary point k = (0, 1, 0), to within 0.01 eV.", "The remaining notes are on the crystal's structure and ground state.", "The crystal's relaxation began in space group R-3c with 22 atoms in the primitive cell, and didn't keep that symmetry.", "The magnetic order is undecided, since the lowest states are too close to rank with confidence.", "The gap depends on the order: in r²SCAN+U+rVV10 and on the same k-points, another state, with a net moment of 4.0 μB per formula unit, has a gap that is 0.09 eV narrower."]}, "run_times": {"this_property": ["HSE06 single point with band energies (22 atoms, 12 k-points, bands at 3 k-points, spin-polarised): 1.9 min on 16 vCPUs (AMD EPYC)."]}}